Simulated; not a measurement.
{"formula": "BaGa2O(BO3)2", "space_group": "R32", "property": "electronic permittivity and Born charges", "method": {"name": "HSE06 perturbation theory, with the ions held, on the structure from r²SCAN", "program": "our DFT code", "known_error": "In our tests of HSE06 on 19 crystals without moments, the electronic permittivity was typically 2% from the measured one, and at worst 35% too low."}, "notes": ["The indices and the reflectance, at normal incidence, hold well below the gap and above the vibrations, and the polarisability is by Clausius and Mossotti's relation. A single permittivity is a mean over directions, and the single index and the reflectance follow from the mean electronic permittivity. The principal indices are listed lowest first, and the birefringence is their spread.", "Tensors have x along a and y in the plane of a and b, and a Born tensor is that of the atom at its site's listed position, with a row for each direction of the field. An element's sites are numbered in the structure's order.", "The remaining notes are on the crystal's structure and ground state.", "The gap in r²SCAN is typically 20 to 30% too narrow, by our tests."], "caution": "Some of these results are doubtful; see the notes after them.", "values": {"electronic_permittivity": 2.48, "refractive_index": 1.57, "principal_refractive_indices": [1.547, 1.587, 1.587], "birefringence": 0.04, "reflectance_below_the_gap": 0.05, "electronic_polarisability_Å3_per_formula_unit": 14.8, "electronic_permittivity_tensor": [[2.52, 0, 0], [0, 2.52, 0], [0, 0, 2.39]], "born_charges_e": [{"site": "Ba", "mean": 2.57, "tensor": [[2.51, 0, 0], [0, 2.51, 0], [0, 0, 2.68]]}, {"site": "Ga", "mean": 2.88, "tensor": [[2.73, 0.11, 0], [-0.11, 2.73, 0], [0, 0, 3.18]]}, {"site": "B", "mean": 2.14, "tensor": [[2.97, 0.25, 0], [-0.25, 2.97, 0], [0, 0, 0.47]]}, {"site": "O1", "mean": -1.74, "tensor": [[-1.09, 0, 0], [0, -1.09, 0], [0, 0, -3.04]]}, {"site": "O2", "mean": -1.81, "tensor": [[-2.24, -0.73, -0.27], [-0.62, -2.04, 0.14], [-0.32, 0.09, -1.16]]}]}, "structure": {"cell": {"a": 5.034, "c": 25.68}, "sites": [["Ba", "3a", 0, 0, 0], ["Ga", "6c", 0, 0, 0.4321], ["B", "6c", 0, 0, 0.263], ["O", "3b", 0, 0, 0.5], ["O", "18f", 0.0357, 0.4297, 0.9327]], "relaxed_in": "r²SCAN", "starting_structure": "a calculated one from the Alexandria database"}, "ground_state": {"method": "r²SCAN", "program": "our DFT code", "energy_above_hull_meV_per_atom": 55, "magnetic_order": "none"}, "repeats": [{"of": "the electrons' response", "report": ["VASP calculated the response to a field from finite fields in HSE06, on the structure from r²SCAN.", "Electronic permittivity ε∞, with the ions held: 2.51 in the plane of a and b and 2.39 along c, with a mean of 2.47. Well below the gap and above the vibrations, the mean gives a refractive index of 1.572, and the birefringence is 0.039, with the lower index for a field along c.", "Born charges in e, as means over directions: Ba +2.56, Ga +2.88, B +2.14 (principal values +0.47, +2.98 and +2.98), O1 −1.74 (principal values −3.03, −1.09 and −1.09), O2 −1.81 (principal values −2.83, −1.62 and −0.98).", "VASP's response to a field is on a fixed k-mesh, and unlike our DFT code's has no test of its own error. We set its finite fields up to 2.5 times as strong as those from which VASP warns of tunnelling."]}], "notes_on_the_results": {"notes": ["The structure's stability wasn't tested in HSE06. In r²SCAN a vibration at Γ is imaginary, at 61i cm⁻¹.", "The remaining notes are on the crystal's structure and ground state.", "The crystal lies 55 meV per atom above another structure of this formula, a measured one (COD 6000028) in space group Cmcm."]}, "run_times": {"this_property": ["Our DFT code, HSE06 single point (12 atoms, 16 k-points): 10 s on 16 vCPUs (Intel Xeon).", "Our DFT code, HSE06 DFPT permittivity and Born charges with their ground state (12 atoms, 16 k-points, further k-points of its own for the field's response): 15 s on 16 vCPUs (AMD EPYC).", "Together these used 6.7 vCPU-minutes."]}}